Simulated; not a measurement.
{"formula": "Bi3In5S12", "space_group": "C2/m", "property": "point defect", "of": {"defect": "interstitial In"}, "method": {"name": "HSE06 supercell at one k-point, with the atoms held where r²SCAN left them after a search in PBEsol, and corrected for its size", "program": "VASP 6.6.1, with our DFT code for the band gap and the permittivities, and pydefect 0.10.1 for the correction"}, "notes": ["Charges from +3 to +1 were calculated, in a supercell of 120 atoms whose images lie 11.7 Å apart. There, at one mean-value k-point, away from Γ, VASP relaxed eight defect structures with PBEsol, and then, with r²SCAN, the best at each charge that the defect held. A relaxation stops, often at its first step in the second functional, once it is predicted to gain under 4 meV more in the first or 8 meV in the second, and that gain is counted. One that runs out of steps may have up to 50 meV left. The size correction (after Kumagai and Oba) uses a static permittivity of 28 to 63 by axis.", "Only its likeliest places were calculated, so a lower one may have been missed. Only the nearest neighbours are listed, so longer bonds may be left out.", "The remaining notes are on the crystal's structure and ground state.", "With spin–orbit coupling a gap in r²SCAN is usually too narrow, so it needn't be nearer the real one than the gap without."], "caution": "Some of these results are doubtful; see the notes after them.", "values": {"host_band_gap_eV": 2.09, "stable_charges": null, "transition_levels": [{"charges": "+3/+1", "above_valence_band_eV": 1.13, "below_conduction_band_eV": 0.96}, {"charges": "+1/0", "above_valence_band_eV": null, "below_conduction_band_eV": null}]}, "structure": {"cell": {"a": 33.42, "b": 3.893, "c": 14.465, "beta": 90.37}, "sites": [["Bi", "4i", 0.1344, 0, 0.4855], ["Bi", "4i", 0.3228, 0, 0.7698], ["Bi", "4i", 0.447, 0, 0.2903], ["In", "2a", 0, 0, 0], ["In", "2c", 0, 0, 0.5], ["In", "4i", 0.0699, 0, 0.22], ["In", "4i", 0.2179, 0, 0.9161], ["In", "4i", 0.3264, 0, 0.2799], ["In", "4i", 0.4022, 0, 0.0058], ["S", "4i", 0.0057, 0, 0.3186], ["S", "4i", 0.0621, 0, 0.9013], ["S", "4i", 0.1144, 0, 0.6816], ["S", "4i", 0.1251, 0, 0.1028], ["S", "4i", 0.1931, 0, 0.3483], ["S", "4i", 0.2217, 0, 0.7372], ["S", "4i", 0.2277, 0, 0.0902], ["S", "4i", 0.3185, 0, 0.459], ["S", "4i", 0.3376, 0, 0.1016], ["S", "4i", 0.397, 0, 0.6897], ["S", "4i", 0.4473, 0, 0.473], ["S", "4i", 0.4661, 0, 0.8947]], "relaxed_in": "r²SCAN", "starting_structure": "a calculated one from the Materials Project"}, "ground_state": {"method": "r²SCAN", "program": "our DFT code", "energy_above_hull_meV_per_atom": 10, "magnetic_order": "none"}, "notes_on_the_results": {"notes": ["VASP then ran HSE06 on three of the defect's structures and on the perfect cell, with the atoms held. Those are the states that were stable in r²SCAN or might become so, and the hybrid hasn't tested any other charge. The valence-band top is the perfect cell's highest level, moved by r²SCAN's step from its k-point to the true top, and the gap of 2.1 eV is HSE06's by our DFT code. These values leave out spin–orbit coupling, which narrows the ground state's gap by 0.12 eV.", "The study in r²SCAN has these doubts. No charge more negative than +1 was calculated. The defect may rearrange again to take more carriers, so which of those are stable isn't known. The hybrid ran only on its structures, so a level beside a charge of 0 isn't settled here either.", "As the Fermi level rises through the gap, the defect's charge seems to go from +3 to +1, then 0. (+3/+1) lies 1.13 eV above the valence-band top and 0.96 eV below the conduction-band bottom. It takes more than one electron at once (negative U), and there the charge +2 lies 0.13 eV higher. (+1/0) isn't settled: at a charge of 0, its electron might trap itself in so polar a crystal, and no distortion that would trap it was calculated. It isn't known whether the defect can turn negative.", "Counting from the valence-band top, the study from r²SCAN's energies, in the same gap, has (+3/+1) at 1.17 eV; (+1/0) not settled. Not all of that study's levels are settled.", "At a charge of +3, it has 4 S at 2.47 to 2.59 Å. At a charge of +1, it has 7 S at 2.91 to 3.39 Å.", "The remaining notes are on the crystal's structure and ground state.", "The crystal's relaxation began in space group P1 with 40 atoms in the primitive cell, and ended within 0.03 Å of the higher symmetry of space group C2/m.", "The ground state's band edges weren't searched for again with spin–orbit coupling, so its gap with that may be too wide.", "Spin–orbit coupling narrows the gap in r²SCAN little, if at all. In our tests on such compounds of Pb, Bi or Po, that gap was typically 20 to 30% narrower than HSE06's, which may itself be too wide."], "on_the_method": {"known_error": "This sort of defect wasn't checked systematically, but donors' levels deeper than 0.1 eV were 0.3 eV from measured ones on average, and anion vacancies' 0.5 eV."}}, "run_times": {"this_property": ["Our DFT code, r²SCAN single point, 2 runs (40 atoms): 12 s (10 k-points) and 76 s (48 k-points) on 16 vCPUs (Intel Xeon).", "Our DFT code, HSE06 single point with band energies (40 atoms, 6 k-points, bands at 4 k-points): 5.5 min on 32 vCPUs (Intel Xeon).", "Our DFT code, r²SCAN single point with band energies (40 atoms, 20 k-points, bands at 4 k-points): 17 s on 16 vCPUs (AMD EPYC).", "Our DFT code, r²SCAN DFPT Γ-point phonons, permittivity and Born charges with their ground state (40 atoms, 20 k-points, further k-points of its own for the field's response): 21 min on 16 vCPUs (Intel Xeon).", "Our DFT code, r²SCAN DFPT Γ-point phonons with their ground state (40 atoms, 64 k-points): 74 min on 16 vCPUs (Intel Xeon).", "pydefect, finite-size charge corrections, 14 runs: 2 to 4 s each on 4 vCPUs, summing to 44 s.", "Its runs, timed or not, include those on the perfect crystal, and the semilocal search for the defect's structures."]}}